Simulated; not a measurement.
{"formula": "Sc2Ir5Sb", "space_group": "Pbam", "property": "Mössbauer parameters", "of": {"nucleus": "193Ir"}, "method": {"name": "r²SCAN", "program": "dft", "known_error": "These runs use's own PAW data, which differ from the ground state's."}, "notes": ["Spin–orbit coupling is left out, which can move the gradients at and beside Ir and Sb. In our tests it moved some heavy elements' by next to nothing, and Bi's in Bi₂Se₃ by over half."], "values": {"sites": {"Ir1": {"isomer_shift_mm_per_s": -0.02, "quadrupole_splitting_mm_per_s": 2.3, "Vzz_1e21_V_per_m2": 14.9, "asymmetry": 0.13, "Vzz_axis": "at 68° to its shortest bond (to Ir)"}, "Ir2": {"isomer_shift_mm_per_s": -0.01, "quadrupole_splitting_mm_per_s": 2.38, "Vzz_1e21_V_per_m2": 15.4, "asymmetry": 0.15, "Vzz_axis": "at 43° to its shortest bond (to Sc)"}, "Ir3": {"isomer_shift_mm_per_s": 0.23, "quadrupole_splitting_mm_per_s": 1.28, "Vzz_1e21_V_per_m2": 7.58, "asymmetry": 0.76, "Vzz_axis": "at 54° to its shortest bond (to Sc)"}}, "mean_isomer_shift_mm_per_s": 0.08}, "structure": {"cell": {"a": 5.568, "b": 11.067, "c": 4.091}, "sites": [["Sc", "4g", 0.1983, 0.1384, 0], ["Ir", "2b", 0, 0, 0.5], ["Ir", "4g", 0.2134, 0.3814, 0], ["Ir", "4h", 0.0422, 0.7534, 0.5], ["Sb", "2d", 0, 0.5, 0.5]], "relaxed_in": "r²SCAN", "starting_structure": "a guess, made by putting other elements into another crystal's structure, and relaxing or resizing it with learned potentials"}, "ground_state": {"method": "r²SCAN", "program": "dft", "energy_above_hull_meV_per_atom": 0, "magnetic_order": "none"}, "notes_on_the_results": {"notes": ["The parameters are for atoms at rest. Velocities are for the γ ray of 73 keV. The splitting has the sign of eQVzz, for the ground level's tabulated quadrupole moment Q of +751 mb (Stone, IAEA, INDC(NDS)-0833, 2021). A site's number counts its element's sites in the structure's order.", "By Löwdin's projections in the DFT code, Ir1's d orbitals hold 8.09 electrons, and dxy + dx²−y² − (dxz + dyz)/2 − dz² is −0.11, with z along the axis of Vzz; Ir2's d orbitals hold 8.11 electrons, and dxy + dx²−y² − (dxz + dyz)/2 − dz² is −0.05, with z along the axis of Vzz; Ir3's d orbitals hold 8.03 electrons, and dxy + dx²−y² − (dxz + dyz)/2 − dz² is −0.04, with z along the axis of Vzz. These counts move charge from anions to cations, so they compare only between sites with like neighbours, and to about 0.03 electron. A positive imbalance makes Vzz more positive, but uneven p orbitals, which aren't counted, often outweigh it.", "The isomer shift is against Ir metal, from the density at the nucleus by a straight line that is fitted to the measured shifts of 7 sites. So few sites make the known error itself unsure, and five of them are complex ions, which we calculated in salts of our own choice."]}, "run_times": {"this_property": ["r²SCAN single point with electric field gradients (16 atoms, 704 k-points): 3.2 min on 4 vCPUs (Intel Xeon).", "r²SCAN single point with electric field gradients on a coarser k-mesh as a check (16 atoms, 378 k-points): 65 s on 4 vCPUs (Intel Xeon).", "r²SCAN single point (16 atoms, 378 k-points): 27 s on 16 vCPUs (AMD EPYC).", "Together these used 24 vCPU-minutes."]}}